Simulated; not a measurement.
{"series": "on several surfaces: first HfCl₄ binds at X–H and loses Cl as HCl; and in this step the grafted group loses Cl as HCl to another X–H", "what_changes": "the surface", "about": "These values are gathered from the members' own records, and the series may have further members that aren't given here. A pair of members is compared in the methods that have both. The methods disagree on it if two put it in opposite orders, each by more than any stated margin, and it's otherwise too close to tell if one is within that margin. Signs are counted likewise. A percentage is null where the mean size is within the margin. Agreement between methods doesn't show that they're right.", "quantities": [{"quantity": "the barrier from the lowest earlier minimum on the surface to the saddle, in eV"}, {"quantity": "the largest rise on the whole way from the reactants to the products, any desorption included, in eV", "methods_and_checks": ["Plane-wave PAW DFT on slabs in the DFT code, with no zero-point terms. A learned potential proposed the structures, r²SCAN+rVV10 converged them, and any other method is a single point on those. This sort of step missed our check against measurements. Against 4 measured apparent activation energies, of silanes with silica's OH and of water with Al–CH₃, with zero-point terms added, r²SCAN+rVV10 was off by 0.27 eV on average (31% of their mean size), and too low in 2. On the same structures the error was 0.26 eV (30%) in HSE06-D3(BJ), 0.28 eV (33%) in rev-vdW-DF2, 0.48 eV (56%) in RPBE. Of 5 differences over 0.3 eV between those cases, r²SCAN+rVV10 had the right sign in 3, and was off by 0.45 eV (55%) on average. One reference was measured in supercritical CO₂, and one is our slope through two measured rates. No barrier of a metal precursor, or on a nitride, was checked. As a rough test of energies, one molecule's ligand exchanges in r²SCAN+rVV10 released this share of a whole cycle's measured heat, which includes the film's condensation: 72% for Al₂O₃. RPBE has no dispersion term, so can put a state that dispersion binds, as it does a large adsorbed molecule, far too high. The methods' agreement is therefore also counted without it."], "members": [{"member": "Si(100)-(2×1), with one OH and one H on each dimer, and every OH on the same side of the row", "r²SCAN+rVV10": 0.82, "HSE06-D3(BJ)": 0.81, "rev-vdW-DF2": 0.69, "RPBE": 0.6, "ωB97M-V": 0.84}, {"member": "amorphous HfO₂ with 6.7 OH per nm²", "note": "Its own record lists a doubt. Its step draws two distant sites together, and its energies may be far lower at a closer pair. It lies at whichever site of one amorphous patch its own search chose, so a difference from another member can be that of their sites.", "r²SCAN+rVV10": 1.18, "HSE06-D3(BJ)": 1.2, "rev-vdW-DF2": 1.05, "RPBE": 1.15, "ωB97M-V": 1.19}, {"member": "amorphous InGaZnO₄ with 6.9 OH per nm²", "note": "No saddle was found. Its own record lists a doubt. Its path starts with a bond already parted, so its barrier may be only a later part's. It lies at whichever site of one amorphous patch its own search chose, so a difference from another member can be that of their sites.", "r²SCAN+rVV10": 1.57, "HSE06-D3(BJ)": 1.56, "rev-vdW-DF2": 1.39, "RPBE": 1.05, "ωB97M-V": 1.5}, {"member": "amorphous SiO₂ with 4.1 OH per nm²", "note": "Its own record lists a doubt. Its first exchange was kept to paired silanols, and so may be at another site than that exchange's own record has. Its path starts with a bond already parted, so its barrier may be only a later part's. It lies at whichever site of one amorphous patch its own search chose, so a difference from another member can be that of their sites.", "r²SCAN+rVV10": 0.89, "HSE06-D3(BJ)": 0.78, "rev-vdW-DF2": 0.68, "RPBE": 0.5, "ωB97M-V": 0.84}, {"member": "amorphous Ta₂O₅ with 4.7 OH per nm²", "note": "Its own record lists a doubt. Its step draws two distant sites together, and its energies may be far lower at a closer pair. It lies at whichever site of one amorphous patch its own search chose, so a difference from another member can be that of their sites.", "r²SCAN+rVV10": 1.15, "HSE06-D3(BJ)": 1.13, "rev-vdW-DF2": 0.96, "RPBE": 0.82, "ωB97M-V": 1.15}, {"member": "hydroxylated hexagonal La₂O₃(0001), with 10.0 OH per nm²", "note": "Its own record lists a doubt.", "r²SCAN+rVV10": 2.18, "HSE06-D3(BJ)": 2.15, "rev-vdW-DF2": 1.87, "RPBE": 1.4, "ωB97M-V": 2.31}, {"member": "hydroxylated monoclinic HfO₂(-111), with 2.3 terminal OH and 2.3 bridging OH per nm²", "r²SCAN+rVV10": 2.13, "HSE06-D3(BJ)": 2.14, "rev-vdW-DF2": 1.78, "RPBE": 1.27, "ωB97M-V": 2.19}, {"member": "hydroxylated monoclinic HfO₂(001), with 7.6 bridging OH per nm²", "note": "Its own record lists a doubt. Its step draws two distant sites together, and its energies may be far lower at a closer pair.", "r²SCAN+rVV10": 1.89, "HSE06-D3(BJ)": 1.88, "rev-vdW-DF2": 1.62, "RPBE": 0.93, "ωB97M-V": 1.99}, {"member": "hydroxylated monoclinic ZrO₂(-111), with 4.5 bridging OH per nm²", "note": "Its own record lists a doubt.", "r²SCAN+rVV10": 2.21, "HSE06-D3(BJ)": 2.24, "rev-vdW-DF2": 2.0, "RPBE": 1.65, "ωB97M-V": 2.27}, {"member": "hydroxylated monoclinic ZrO₂(001), with 7.5 bridging OH per nm²", "note": "Its own record lists a doubt. Its largest rise ends at a product far above its lowest.", "r²SCAN+rVV10": 2.34, "HSE06-D3(BJ)": 2.34, "rev-vdW-DF2": 2.1, "RPBE": 1.61, "ωB97M-V": 2.47}, {"member": "hydroxylated α-Al₂O₃(0001), with 15.3 bridging OH per nm²", "note": "Its own record lists a doubt. Its largest rise ends at a product far above its lowest.", "r²SCAN+rVV10": 2.18, "HSE06-D3(BJ)": 2.17, "rev-vdW-DF2": 2.01, "RPBE": 1.67, "ωB97M-V": 2.2}, {"member": "α-cristobalite SiO₂(101) with 4.9 single silanols per nm²", "r²SCAN+rVV10": 0.78, "HSE06-D3(BJ)": 0.74, "rev-vdW-DF2": 0.63, "RPBE": 0.62, "ωB97M-V": 0.81}, {"member": "β-Si₃N₄(0001) with 6.0 NH₂ and 6.0 NH per nm²", "r²SCAN+rVV10": 1.55, "HSE06-D3(BJ)": 1.57, "rev-vdW-DF2": 1.42, "RPBE": 0.95, "ωB97M-V": 1.56}], "agreement": {"margin": 0.03, "all methods but RPBE": {"on_each_member's_sign": {"agree": 13, "disagree": 0}, "on_each_pair's_order": {"agree": 68, "disagree": 2, "too_close_to_tell": 8}}, "all methods": {"on_each_member's_sign": {"agree": 13, "disagree": 0}, "on_each_pair's_order": {"agree": 61, "disagree": 11, "too_close_to_tell": 6}}, "HSE06-D3(BJ) against r²SCAN+rVV10": {"on_each_member's_sign": {"agree": 13, "disagree": 0}, "on_each_pair's_order": {"agree": 70, "disagree": 0, "too_close_to_tell": 8}, "mean_difference": -0.0123, "mean_absolute_difference_as_percent_of_the_mean_size": 1.5, "mean_absolute_difference_in_changes_between_members_as_percent_of_their_mean_size": 5.4}, "rev-vdW-DF2 against r²SCAN+rVV10": {"on_each_member's_sign": {"agree": 13, "disagree": 0}, "on_each_pair's_order": {"agree": 72, "disagree": 0, "too_close_to_tell": 6}, "mean_difference": -0.205, "mean_absolute_difference_as_percent_of_the_mean_size": 12.8, "mean_absolute_difference_in_changes_between_members_as_percent_of_their_mean_size": 11.8}, "ωB97M-V against r²SCAN+rVV10": {"on_each_member's_sign": {"agree": 13, "disagree": 0}, "on_each_pair's_order": {"agree": 69, "disagree": 0, "too_close_to_tell": 9}, "mean_difference": 0.0346, "mean_absolute_difference_as_percent_of_the_mean_size": 3.3, "mean_absolute_difference_in_changes_between_members_as_percent_of_their_mean_size": 10.3}, "RPBE against r²SCAN+rVV10": {"on_each_member's_sign": {"agree": 13, "disagree": 0}, "on_each_pair's_order": {"agree": 63, "disagree": 8, "too_close_to_tell": 7}, "mean_difference": -0.512, "mean_absolute_difference_as_percent_of_the_mean_size": 31.9, "mean_absolute_difference_in_changes_between_members_as_percent_of_their_mean_size": 48.5}}}, {"quantity": "the reaction energy, in eV", "methods_and_checks": ["Plane-wave PAW DFT on slabs in the DFT code, with no zero-point terms. A learned potential proposed the structures, r²SCAN+rVV10 converged them, and any other method is a single point on those. This sort of step missed our check against measurements. Against 4 measured apparent activation energies, of silanes with silica's OH and of water with Al–CH₃, with zero-point terms added, r²SCAN+rVV10 was off by 0.27 eV on average (31% of their mean size), and too low in 2. On the same structures the error was 0.26 eV (30%) in HSE06-D3(BJ), 0.28 eV (33%) in rev-vdW-DF2, 0.48 eV (56%) in RPBE. Of 5 differences over 0.3 eV between those cases, r²SCAN+rVV10 had the right sign in 3, and was off by 0.45 eV (55%) on average. One reference was measured in supercritical CO₂, and one is our slope through two measured rates. No barrier of a metal precursor, or on a nitride, was checked. As a rough test of energies, one molecule's ligand exchanges in r²SCAN+rVV10 released this share of a whole cycle's measured heat, which includes the film's condensation: 72% for Al₂O₃. RPBE has no dispersion term, so can put a state that dispersion binds, as it does a large adsorbed molecule, far too high. The methods' agreement is therefore also counted without it."], "members": [{"member": "Si(100)-(2×1), with one OH and one H on each dimer, and every OH on the same side of the row", "r²SCAN+rVV10": 0.82, "HSE06-D3(BJ)": 0.81, "rev-vdW-DF2": 0.69, "RPBE": 0.36, "ωB97M-V": 0.84}, {"member": "amorphous HfO₂ with 6.7 OH per nm²", "note": "Its own record lists a doubt. Its step draws two distant sites together, and its energies may be far lower at a closer pair. It lies at whichever site of one amorphous patch its own search chose, so a difference from another member can be that of their sites.", "r²SCAN+rVV10": 0.97, "HSE06-D3(BJ)": 1.0, "rev-vdW-DF2": 0.89, "RPBE": 0.89, "ωB97M-V": 0.93}, {"member": "amorphous InGaZnO₄ with 6.9 OH per nm²", "note": "Its own record lists a doubt. Its path starts with a bond already parted, so its barrier may be only a later part's. It lies at whichever site of one amorphous patch its own search chose, so a difference from another member can be that of their sites.", "r²SCAN+rVV10": 1.52, "HSE06-D3(BJ)": 1.46, "rev-vdW-DF2": 1.25, "RPBE": 0.56, "ωB97M-V": 1.46}, {"member": "amorphous SiO₂ with 4.1 OH per nm²", "note": "Its own record lists a doubt. Its first exchange was kept to paired silanols, and so may be at another site than that exchange's own record has. Its path starts with a bond already parted, so its barrier may be only a later part's. It lies at whichever site of one amorphous patch its own search chose, so a difference from another member can be that of their sites.", "r²SCAN+rVV10": 0.89, "HSE06-D3(BJ)": 0.78, "rev-vdW-DF2": 0.68, "RPBE": 0.14, "ωB97M-V": 0.84}, {"member": "amorphous Ta₂O₅ with 4.7 OH per nm²", "note": "Its own record lists a doubt. Its step draws two distant sites together, and its energies may be far lower at a closer pair. It lies at whichever site of one amorphous patch its own search chose, so a difference from another member can be that of their sites.", "r²SCAN+rVV10": 1.15, "HSE06-D3(BJ)": 1.13, "rev-vdW-DF2": 0.96, "RPBE": 0.18, "ωB97M-V": 1.15}, {"member": "hydroxylated hexagonal La₂O₃(0001), with 10.0 OH per nm²", "note": "Its own record lists a doubt.", "r²SCAN+rVV10": 1.8, "HSE06-D3(BJ)": 1.76, "rev-vdW-DF2": 1.6, "RPBE": 1.18, "ωB97M-V": 1.84}, {"member": "hydroxylated monoclinic HfO₂(-111), with 2.3 terminal OH and 2.3 bridging OH per nm²", "note": "In RPBE another of its products lies lower.", "r²SCAN+rVV10": 1.91, "HSE06-D3(BJ)": 1.95, "rev-vdW-DF2": 1.64, "RPBE": 0.96, "ωB97M-V": 1.95}, {"member": "hydroxylated monoclinic HfO₂(001), with 7.6 bridging OH per nm²", "note": "Its own record lists a doubt. Its step draws two distant sites together, and its energies may be far lower at a closer pair. In RPBE another of its products lies lower.", "r²SCAN+rVV10": 1.61, "HSE06-D3(BJ)": 1.61, "rev-vdW-DF2": 1.42, "RPBE": 0.94, "ωB97M-V": 1.72}, {"member": "hydroxylated monoclinic ZrO₂(-111), with 4.5 bridging OH per nm²", "note": "Its own record lists a doubt.", "r²SCAN+rVV10": 1.98, "HSE06-D3(BJ)": 1.92, "rev-vdW-DF2": 1.74, "RPBE": 0.91, "ωB97M-V": 2.06}, {"member": "hydroxylated monoclinic ZrO₂(001), with 7.5 bridging OH per nm²", "note": "Its own record lists a doubt. Its largest rise ends at a product far above its lowest.", "r²SCAN+rVV10": 1.57, "HSE06-D3(BJ)": 1.56, "rev-vdW-DF2": 1.38, "RPBE": 0.93, "ωB97M-V": 1.67}, {"member": "hydroxylated α-Al₂O₃(0001), with 15.3 bridging OH per nm²", "note": "Its own record lists a doubt. Its largest rise ends at a product far above its lowest.", "r²SCAN+rVV10": 1.58, "HSE06-D3(BJ)": 1.58, "rev-vdW-DF2": 1.46, "RPBE": 1.01, "ωB97M-V": 1.6}, {"member": "α-cristobalite SiO₂(101) with 4.9 single silanols per nm²", "r²SCAN+rVV10": 0.78, "HSE06-D3(BJ)": 0.74, "rev-vdW-DF2": 0.63, "RPBE": 0.22, "ωB97M-V": 0.76}, {"member": "β-Si₃N₄(0001) with 6.0 NH₂ and 6.0 NH per nm²", "r²SCAN+rVV10": 1.55, "HSE06-D3(BJ)": 1.57, "rev-vdW-DF2": 1.42, "RPBE": 0.91, "ωB97M-V": 1.56}], "agreement": {"margin": 0.03, "all methods but RPBE": {"on_each_member's_sign": {"agree": 13, "disagree": 0}, "on_each_pair's_order": {"agree": 70, "disagree": 3, "too_close_to_tell": 5}}, "all methods": {"on_each_member's_sign": {"agree": 13, "disagree": 0}, "on_each_pair's_order": {"agree": 53, "disagree": 14, "too_close_to_tell": 11}}, "HSE06-D3(BJ) against r²SCAN+rVV10": {"on_each_member's_sign": {"agree": 13, "disagree": 0}, "on_each_pair's_order": {"agree": 71, "disagree": 0, "too_close_to_tell": 7}, "mean_difference": -0.02, "mean_absolute_difference_as_percent_of_the_mean_size": 2.4, "mean_absolute_difference_in_changes_between_members_as_percent_of_their_mean_size": 9.8}, "rev-vdW-DF2 against r²SCAN+rVV10": {"on_each_member's_sign": {"agree": 13, "disagree": 0}, "on_each_pair's_order": {"agree": 71, "disagree": 0, "too_close_to_tell": 7}, "mean_difference": -0.182, "mean_absolute_difference_as_percent_of_the_mean_size": 13.1, "mean_absolute_difference_in_changes_between_members_as_percent_of_their_mean_size": 14.0}, "ωB97M-V against r²SCAN+rVV10": {"on_each_member's_sign": {"agree": 13, "disagree": 0}, "on_each_pair's_order": {"agree": 72, "disagree": 0, "too_close_to_tell": 6}, "mean_difference": 0.0192, "mean_absolute_difference_as_percent_of_the_mean_size": 3.3, "mean_absolute_difference_in_changes_between_members_as_percent_of_their_mean_size": 13.2}, "RPBE against r²SCAN+rVV10": {"on_each_member's_sign": {"agree": 13, "disagree": 0}, "on_each_pair's_order": {"agree": 53, "disagree": 11, "too_close_to_tell": 14}, "mean_difference": -0.688, "mean_absolute_difference_as_percent_of_the_mean_size": 49.3, "mean_absolute_difference_in_changes_between_members_as_percent_of_their_mean_size": 60.3}}}]}